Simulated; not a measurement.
{"formula": "TlAg6F12", "space_group": "R-3", "property": "effective masses", "method": {"name": "r²SCAN without spin–orbit coupling or phonons, as the bare bands' conductivity masses, averaged over each edge's carriers at 300 K", "program": "The DFT code and BoltzTraP2 26.3.1"}, "notes": ["A carrier's mass is the harmonic mean over directions.", "The distance to the next band is the least at one k-point, among the states within 0.1 eV of the edge.", "A density-of-states mass is that of one band with both spins which would hold as many carriers.", "The moments are held in their order, which a real crystal may have lost at 300 K. Another order, even of nearly the same energy, can halve or double a heavy mass.", "Coordinates of k are in the reciprocal axes of the conventional cell.", "The remaining notes are on the crystal's structure and ground state.", "r²SCAN can choose the wrong magnetic order, or give one to a crystal that really has none."], "caution": "Some of these results are doubtful; see the notes after them.", "values": {"electron_mass_mₑ": 7.2, "electron_masses_by_direction_mₑ": {"in the ab plane": 6.0, "along c": 12}, "electron_density_of_states_mass_mₑ": 9.1, "effective_density_of_conduction_states_at_300_K_per_cm3": 6.9e+20, "conduction_bottom_at": "zone-boundary point k = (0.5, 0, 0.5)", "distance_to_the_next_conduction_band_of_its_spin_eV": 0.0, "distance_to_the_conduction_bottom_of_the_other_spin_eV": 1.32, "hole_mass_mₑ": 7.9, "hole_masses_by_direction_mₑ": {"in the ab plane": 8.4, "along c": 7.1}, "hole_density_of_states_mass_mₑ": 11, "effective_density_of_valence_states_at_300_K_per_cm3": 8.8e+20, "valence_top_at": "near k = (0.4, −0.33, 0.75)", "distance_to_the_next_valence_band_of_its_spin_eV": 0.0, "distance_to_the_valence_top_of_the_other_spin_eV": 0.39}, "structure": {"cell": {"a": 10.231, "c": 9.505}, "sites": [["Tl", "3a", 0, 0, 0], ["Ag", "18f", 0.0386, 0.2523, 0.6481], ["F", "18f", 0.012, 0.2254, 0.3954], ["F", "18f", 0.0353, 0.1941, 0.8783]], "relaxed_in": "r²SCAN", "starting_structure": "a calculated one from the Alexandria database"}, "ground_state": {"method": "r²SCAN", "program": "dft", "energy_above_hull_meV_per_atom": 18, "magnetic_order": "ferromagnetic"}, "notes_on_the_results": {"notes": ["The valence band comes within 0.02 eV of its top at the zone-boundary point k = (0.5, 0, 0.5) too.", "The gap of these bands, 0.11 eV, is well under HSE06's, 0.34, so their edges may be other states than the real ones, or have other shapes.", "The remaining notes are on the crystal's structure and ground state.", "Without a U, the gap in r²SCAN of a compound with moments on an open d shell can be several times too narrow."], "on_the_method": {"known_error": "We have no test on magnets or on bands as narrow as its electrons' and holes', whose masses depend strongly on the functional, and whose real carriers often hop as small polarons."}}, "run_times": {"this_property": ["r²SCAN single point with band energies, 6 runs (19 atoms, 192 k-points, spin-polarised): from 24 s (bands at 1 k-point) to 70 s (bands at 320 k-points) on 16 vCPUs (Intel Xeon), summing to 4.7 min.", "BoltzTraP2, band interpolation and Boltzmann transport (19 atoms, 8 bands, 422 irreducible k-points): 5 s on 4 vCPUs (AMD EPYC).", "Together these used 75 vCPU-minutes."]}}